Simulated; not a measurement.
{"series": "recombinative desorption, as the reaction changes (crystal: GaAs; face: (110); cover of the other sites: none; site: two bonded surface atoms; strain: strained by −3.0% in its plane)", "what_changes": "the reaction", "about": "These values are gathered from the members' own records, and the series may have further members that aren't given here. A pair of members is compared in the methods that have both. The methods disagree on it if two put it in opposite orders, each by more than any stated margin, and it's otherwise too close to tell if one is within that margin. Signs are counted likewise. A percentage is null where the mean size is within the margin. Agreement between methods doesn't show that they're right.", "quantities": [{"quantity": "the barrier from the lowest earlier minimum on the surface to the saddle, in eV", "methods_and_checks": ["Plane-wave PAW DFT on slabs in the DFT code, with no zero-point terms. A learned potential proposed the structures, r²SCAN+rVV10 converged them, and any other method is a single point on those. This sort of step missed our check against measurements. Against 6 measured barriers to the desorption of H₂ from Si, Ge and diamond, and of HCl and HBr from Ge, with zero-point terms added and the lowest of our mechanisms for each, r²SCAN+rVV10 was off by 0.33 eV on average (15% of their mean size), and too high in 4. On the same structures the error was 0.34 eV (15%) in HSE06-D3(BJ), 0.43 eV (19%) in rev-vdW-DF2, 0.49 eV (21%) in RPBE. Of 8 differences over 0.3 eV between those cases, r²SCAN+rVV10 had the right sign in 8, and was off by 0.63 eV (39%) on average. Most of the references rest on desorption peaks with an assumed prefactor, and are uncertain by about 15%. The largest misses, on diamond, are each for one mechanism. RPBE has no dispersion term, so can put a state that dispersion binds, as it does a large adsorbed molecule, far too high. The methods' agreement is therefore also counted without it."], "members": [{"member": "CH₃* + H* → CH₄(g), at two bonded surface atoms (Ga–CH₃ and As–H)", "note": "Its own record lists a doubt.", "r²SCAN+rVV10": 1.49, "HSE06-D3(BJ)": 1.56, "rev-vdW-DF2": 1.4, "RPBE": 1.43, "ωB97M-V": 1.75}, {"member": "H* + H* → H₂(g), at two bonded surface atoms (Ga–H and As–H)", "note": "Its own record lists a doubt.", "r²SCAN+rVV10": 1.33, "HSE06-D3(BJ)": 1.4, "rev-vdW-DF2": 1.23, "RPBE": 1.22, "ωB97M-V": 1.6}], "agreement": {"margin": 0.03, "all methods but RPBE": {"on_each_member's_sign": {"agree": 2, "disagree": 0}, "on_each_pair's_order": {"agree": 1, "disagree": 0}}, "all methods": {"on_each_member's_sign": {"agree": 2, "disagree": 0}, "on_each_pair's_order": {"agree": 1, "disagree": 0}}, "HSE06-D3(BJ) against r²SCAN+rVV10": {"on_each_member's_sign": {"agree": 2, "disagree": 0}, "on_each_pair's_order": {"agree": 1, "disagree": 0}, "mean_difference": 0.07, "mean_absolute_difference_as_percent_of_the_mean_size": 5.0, "mean_absolute_difference_in_changes_between_members_as_percent_of_their_mean_size": 0.0}, "rev-vdW-DF2 against r²SCAN+rVV10": {"on_each_member's_sign": {"agree": 2, "disagree": 0}, "on_each_pair's_order": {"agree": 1, "disagree": 0}, "mean_difference": -0.095, "mean_absolute_difference_as_percent_of_the_mean_size": 6.7, "mean_absolute_difference_in_changes_between_members_as_percent_of_their_mean_size": 6.3}, "ωB97M-V against r²SCAN+rVV10": {"on_each_member's_sign": {"agree": 2, "disagree": 0}, "on_each_pair's_order": {"agree": 1, "disagree": 0}, "mean_difference": 0.265, "mean_absolute_difference_as_percent_of_the_mean_size": 18.8, "mean_absolute_difference_in_changes_between_members_as_percent_of_their_mean_size": 6.3}, "RPBE against r²SCAN+rVV10": {"on_each_member's_sign": {"agree": 2, "disagree": 0}, "on_each_pair's_order": {"agree": 1, "disagree": 0}, "mean_difference": -0.085, "mean_absolute_difference_as_percent_of_the_mean_size": 6.0, "mean_absolute_difference_in_changes_between_members_as_percent_of_their_mean_size": 31.3}}}, {"quantity": "the largest rise on the whole way from the reactants to the products, any desorption included, in eV", "methods_and_checks": ["Plane-wave PAW DFT on slabs in the DFT code, with no zero-point terms. A learned potential proposed the structures, r²SCAN+rVV10 converged them, and any other method is a single point on those. This sort of step missed our check against measurements. Against 6 measured barriers to the desorption of H₂ from Si, Ge and diamond, and of HCl and HBr from Ge, with zero-point terms added and the lowest of our mechanisms for each, r²SCAN+rVV10 was off by 0.33 eV on average (15% of their mean size), and too high in 4. On the same structures the error was 0.34 eV (15%) in HSE06-D3(BJ), 0.43 eV (19%) in rev-vdW-DF2, 0.49 eV (21%) in RPBE. Of 8 differences over 0.3 eV between those cases, r²SCAN+rVV10 had the right sign in 8, and was off by 0.63 eV (39%) on average. Most of the references rest on desorption peaks with an assumed prefactor, and are uncertain by about 15%. The largest misses, on diamond, are each for one mechanism. RPBE has no dispersion term, so can put a state that dispersion binds, as it does a large adsorbed molecule, far too high. The methods' agreement is therefore also counted without it."], "members": [{"member": "CH₃* + H* → CH₄(g), at two bonded surface atoms (Ga–CH₃ and As–H)", "note": "Its own record lists a doubt.", "r²SCAN+rVV10": 1.49, "HSE06-D3(BJ)": 1.56, "rev-vdW-DF2": 1.4, "RPBE": 1.43, "ωB97M-V": 1.75}, {"member": "H* + H* → H₂(g), at two bonded surface atoms (Ga–H and As–H)", "note": "Its own record lists a doubt.", "r²SCAN+rVV10": 1.33, "HSE06-D3(BJ)": 1.4, "rev-vdW-DF2": 1.23, "RPBE": 1.22, "ωB97M-V": 1.6}], "agreement": {"margin": 0.03, "all methods but RPBE": {"on_each_member's_sign": {"agree": 2, "disagree": 0}, "on_each_pair's_order": {"agree": 1, "disagree": 0}}, "all methods": {"on_each_member's_sign": {"agree": 2, "disagree": 0}, "on_each_pair's_order": {"agree": 1, "disagree": 0}}, "HSE06-D3(BJ) against r²SCAN+rVV10": {"on_each_member's_sign": {"agree": 2, "disagree": 0}, "on_each_pair's_order": {"agree": 1, "disagree": 0}, "mean_difference": 0.07, "mean_absolute_difference_as_percent_of_the_mean_size": 5.0, "mean_absolute_difference_in_changes_between_members_as_percent_of_their_mean_size": 0.0}, "rev-vdW-DF2 against r²SCAN+rVV10": {"on_each_member's_sign": {"agree": 2, "disagree": 0}, "on_each_pair's_order": {"agree": 1, "disagree": 0}, "mean_difference": -0.095, "mean_absolute_difference_as_percent_of_the_mean_size": 6.7, "mean_absolute_difference_in_changes_between_members_as_percent_of_their_mean_size": 6.3}, "ωB97M-V against r²SCAN+rVV10": {"on_each_member's_sign": {"agree": 2, "disagree": 0}, "on_each_pair's_order": {"agree": 1, "disagree": 0}, "mean_difference": 0.265, "mean_absolute_difference_as_percent_of_the_mean_size": 18.8, "mean_absolute_difference_in_changes_between_members_as_percent_of_their_mean_size": 6.3}, "RPBE against r²SCAN+rVV10": {"on_each_member's_sign": {"agree": 2, "disagree": 0}, "on_each_pair's_order": {"agree": 1, "disagree": 0}, "mean_difference": -0.085, "mean_absolute_difference_as_percent_of_the_mean_size": 6.0, "mean_absolute_difference_in_changes_between_members_as_percent_of_their_mean_size": 31.3}}}, {"quantity": "the reaction energy, in eV", "methods_and_checks": ["Plane-wave PAW DFT on slabs in the DFT code, with no zero-point terms. A learned potential proposed the structures, r²SCAN+rVV10 converged them, and any other method is a single point on those. This sort of step missed our check against measurements. Against 6 measured barriers to the desorption of H₂ from Si, Ge and diamond, and of HCl and HBr from Ge, with zero-point terms added and the lowest of our mechanisms for each, r²SCAN+rVV10 was off by 0.33 eV on average (15% of their mean size), and too high in 4. On the same structures the error was 0.34 eV (15%) in HSE06-D3(BJ), 0.43 eV (19%) in rev-vdW-DF2, 0.49 eV (21%) in RPBE. Of 8 differences over 0.3 eV between those cases, r²SCAN+rVV10 had the right sign in 8, and was off by 0.63 eV (39%) on average. Most of the references rest on desorption peaks with an assumed prefactor, and are uncertain by about 15%. The largest misses, on diamond, are each for one mechanism. RPBE has no dispersion term, so can put a state that dispersion binds, as it does a large adsorbed molecule, far too high. The methods' agreement is therefore also counted without it."], "members": [{"member": "CH₃* + H* → CH₄(g), at two bonded surface atoms (Ga–CH₃ and As–H)", "note": "Its own record lists a doubt.", "r²SCAN+rVV10": -0.23, "HSE06-D3(BJ)": -0.16, "rev-vdW-DF2": -0.37, "RPBE": -0.79, "ωB97M-V": -0.17}, {"member": "H* + H* → H₂(g), at two bonded surface atoms (Ga–H and As–H)", "note": "Its own record lists a doubt.", "r²SCAN+rVV10": 0.12, "HSE06-D3(BJ)": 0.17, "rev-vdW-DF2": -0.05, "RPBE": -0.25, "ωB97M-V": 0.19}], "agreement": {"margin": 0.03, "all methods but RPBE": {"on_each_member's_sign": {"agree": 1, "disagree": 1}, "on_each_pair's_order": {"agree": 1, "disagree": 0}}, "all methods": {"on_each_member's_sign": {"agree": 1, "disagree": 1}, "on_each_pair's_order": {"agree": 1, "disagree": 0}}, "HSE06-D3(BJ) against r²SCAN+rVV10": {"on_each_member's_sign": {"agree": 2, "disagree": 0}, "on_each_pair's_order": {"agree": 1, "disagree": 0}, "mean_difference": 0.06, "mean_absolute_difference_as_percent_of_the_mean_size": 34.3, "mean_absolute_difference_in_changes_between_members_as_percent_of_their_mean_size": 5.7}, "rev-vdW-DF2 against r²SCAN+rVV10": {"on_each_member's_sign": {"agree": 1, "disagree": 1}, "on_each_pair's_order": {"agree": 1, "disagree": 0}, "mean_difference": -0.155, "mean_absolute_difference_as_percent_of_the_mean_size": 88.6, "mean_absolute_difference_in_changes_between_members_as_percent_of_their_mean_size": 8.6}, "ωB97M-V against r²SCAN+rVV10": {"on_each_member's_sign": {"agree": 2, "disagree": 0}, "on_each_pair's_order": {"agree": 1, "disagree": 0}, "mean_difference": 0.065, "mean_absolute_difference_as_percent_of_the_mean_size": 37.1, "mean_absolute_difference_in_changes_between_members_as_percent_of_their_mean_size": 2.9}, "RPBE against r²SCAN+rVV10": {"on_each_member's_sign": {"agree": 1, "disagree": 1}, "on_each_pair's_order": {"agree": 1, "disagree": 0}, "mean_difference": -0.465, "mean_absolute_difference_as_percent_of_the_mean_size": 265.7, "mean_absolute_difference_in_changes_between_members_as_percent_of_their_mean_size": 54.3}}}]}